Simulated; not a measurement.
{"formula": "KCl", "space_group": "Fm-3m", "property": "the electronic and static permittivities, Born charges and optical vibrations at Γ", "method": {"name": "the dielectric response, starting from the crystal as relaxed in r²SCANh", "program": "our DFT code", "run_in": "r²SCANh", "as_run": ["Our DFT code calculated the response to a field and the vibrations at Γ by perturbation theory in r²SCANh, for the relaxed crystal."], "by_quantity": ["birefringence: r²SCANh, of the electrons alone, at long wavelengths; in size", "refractive index: r²SCANh, of the electrons alone, at long wavelengths"], "in_general": "Perturbation theory gives the electronic permittivity and, except in most magnets, the Born charges. Where it can't take the ground state's functional, another stands in. Harmonic vibrations give the ions' part. Against measurements, r²SCAN's electronic permittivity was typically 5% off (HSE06's 2%), at worst 31% high or 66% low, and the top frequency 3%. Across 120 crystals, r²SCAN's static permittivity was typically 4% off below 20, and 21% above. Our DFT code gives the electrons' response and force constants. A repeat uses VASP. Our own scripts take slopes where runs give only forces or Berry phases, impose symmetry and sum rules, find the modes, and apply Gonze and Lee's formulas."}, "notes": ["Our DFT code calculated the response to a field and the vibrations at Γ by perturbation theory in r²SCANh, for the relaxed crystal."], "values": {"electronic_permittivity": 2.22, "static_permittivity": 4.7, "refractive_index": 1.49, "birefringence": 0, "lowest_optical_vibration_at_Γ_in_cm⁻¹": 145, "highest_vibration_at_Γ_without_the_longitudinal_shift_in_cm⁻¹": 145, "highest_vibration_at_Γ_with_the_longitudinal_shift_in_cm⁻¹": 211}, "structure": {"cell": {"a": 6.291}, "sites": [["K", "4a", 0, 0, 0], ["Cl", "4b", 0.5, 0.5, 0.5]], "relaxed_in": "r²SCANh", "starting_structure": "a measured one from the Crystallography Open Database"}, "notes_on_the_results": {"notes": ["Electronic permittivity ε∞, with the ions held: 2.22. Well below the gap and above the vibrations, the mean gives a refractive index of 1.490.", "Born charges in e, as means over directions: K +1.11, Cl −1.11.", "Static permittivity, with the ions free and the cell held: 4.71. The ions' part comes from the vibration at 145 cm⁻¹, whose kinetic energy is 52% Cl and 48% K.", "Optical vibrations at Γ, without the longitudinal shift, in cm⁻¹: 145* (×3). Those marked * are infrared-active. With the field that a long polar wave brings, the highest frequency in any direction is 211 cm⁻¹."]}, "run_times": {"this_calculation": ["Our DFT code, r²SCANh DFPT Γ-point phonons with their ground state (2 atoms, 5×5×5 k-mesh): 12 s on 16 vCPUs (Intel Xeon).", "Our DFT code, r²SCANh single point (2 atoms, 4×4×4 k-mesh): 3 s on 16 vCPUs (Intel Xeon).", "Our DFT code, r²SCANh DFPT permittivity and Born charges with their ground state (2 atoms, 4×4×4 k-mesh): 18 s on 16 vCPUs (Intel Xeon).", "Together these used 8.8 vCPU-minutes."]}}